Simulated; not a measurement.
{"formula": "YMg2Ir", "space_group": "Pnma", "property": "orbital make-up of the electronic states", "method": {"name": "r²SCAN, with Löwdin's projections of the states", "program": "our DFT code", "known_error": "In our tests on 61 crystals, our DFT code and VASP agreed within 0.05 eV on a centre and 1 point on a share nine times in ten, but another choice of orbitals often changes a share by 10 to 60% of itself, and typically moves a centre by 0.1 eV, or by 0.3 for an early metal's d and 0.7 for a metal's p."}, "notes": ["Our DFT code projects the states on free atoms' orbitals, made orthogonal by Löwdin's method, and our own script averages over energy, so counts and shares are approximate.", "A shell's centre is the mean energy of the middle 80% of its filled states, over all its element's atoms, and its marks are the means around their 10% and 90% points. Its count includes its share of the bonds, so a formally empty shell has one too.", "Energies are from the Fermi level, and states are counted down to −12 eV, or −17 for Y 4d. A shell may have gaps between its marks, so its centre is a mean and needn't be a level. Weight in a distant band can pull a mark far out, and the centre too.", "Densities of states are of both spins, and are converged to about 5%, except beside narrow peaks and in dips. Those at the Fermi level are averaged over about 0.1 eV, so beside a steep edge they take in its tail.", "The d shell of Y is wide enough to take in part of the neighbours' states, so its weight in the filled states and at the Fermi level can be too high.", "These states are calculated without spin–orbit coupling, which would split Ir 5d."], "caution": "Some of these results are doubtful; see the notes after them.", "structure": {"cell": {"a": 15.39, "b": 8.278, "c": 5.356}, "sites": [["Y", "4c", 0.1073, 0.25, 0.2464], ["Y", "4c", 0.3621, 0.25, 0.5543], ["Mg", "8d", 0.0421, 0.0582, 0.7302], ["Mg", "8d", 0.2111, 0.5581, 0.5441], ["Ir", "4c", 0.1888, 0.25, 0.7412], ["Ir", "4c", 0.4346, 0.25, 0.0536]], "relaxed_in": "r²SCAN", "starting_structure": "a calculated one from the Alexandria database"}, "values": {"filled_shells": {"Y 4d": {"electrons_per_atom": 2.3, "centre_eV": -2.22, "lower_mark_eV": -4.0, "upper_mark_eV": -0.3}, "Ir 5d": {"electrons_per_atom": 8.5, "centre_eV": -2.47, "lower_mark_eV": -3.4, "upper_mark_eV": -1.5}}, "states_at_the_fermi_level_per_eV_per_atom": 0.61, "mean_states_per_eV_per_atom_in_ranges_from_the_fermi_level": {"−1.5 to 0 eV": 0.44, "−0.3 to 0 eV": 0.47, "0 to 0.3 eV": 0.54, "0 to 1.5 eV": 0.56}, "shares_at_the_fermi_level_percent": {"Y 4d": 38, "Ir 5d": 18, "the rest": 43}, "states_at_the_fermi_level_per_eV_per_atom_of_its_element": {"Y 4d": 0.93, "Ir 5d": 0.45}}, "ground_state": {"method": "r²SCAN", "program": "our DFT code", "energy_above_hull_meV_per_atom": 20, "magnetic_order": "none"}, "notes_on_the_results": {"notes": ["Within 1.5 eV of the Fermi level the density of states, per eV and atom and averaged over about 0.1 eV, is highest (0.66) at +0.50 eV. Within 1.5 eV of the Fermi level it is lowest (0.31) at −1.20 eV.", "The rest of the states lies in shells that aren't named, such as most elements' outer s, or in no orbital, as between the atoms. At the Fermi level it is so large that the named shells are a poor description. Most metals' empty p shells aren't projected on, so their neighbours' counts and shares take in part of that weight."]}, "run_times": {"this_property": ["Our DFT code, r²SCAN single point with density of states (32 atoms, 105 k-points, 480-point k-mesh for the density of states): 11 min on 16 vCPUs (Intel Xeon)."]}}